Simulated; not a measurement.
{"series": "On β-ZrF₄(100), one Zr atom takes one OH after another", "what_changes": "their number", "about": "These values are gathered from the members' own records, and the series may have further members that aren't given here. A pair of members is compared in the methods that have both. The methods disagree on it if two put it in opposite orders, each by more than any stated margin, and it's otherwise too close to tell if one is within that margin. Signs are counted likewise. A percentage is null where the mean size is within the margin. Agreement between methods doesn't show that they're right.", "quantities": [{"quantity": "the energy to take up the last ligand from its acid, in eV", "methods_and_checks": ["A model of a step in thermal atomic layer etching. Materials and reagents are varied systematically, so this pair needn't be a known or workable etch. Each value is the energy of its equation's right side less the left, so a large positive one is a very unfavourable step. What isn't in square brackets is a gas. Each gas is the one written molecule, though some would condense or form dimers, as those of Al and Ga do strongly. Plane-wave PAW DFT, with no zero-point terms. Learned potentials proposed the structures, r²SCAN+rVV10 converged them, and any other method is a single point on those. RPBE has no dispersion term, so can put a state that dispersion binds, as it does a large adsorbed molecule, far too high. This sort missed our check against the temperatures at which chlorosilanes and TiCl₄ begin to etch fluoride powders, which tests only an order. Over 17 cases, the energy of an atom's whole removal from one flat face in r²SCAN+rVV10 put 28 of 38 like pairs (74%) in the measured order, where the mark was 75% and chance gives 50%. Those cases rest on seven slabs, and no other ligand or sort of surface was tested. With two or more ligands on the atom, one search alone can miss a far lower form. "], "members": [{"member": "1", "note": "[surface] + H₂O → [Zr with 1 OH] + HF.", "r²SCAN+rVV10": 0.27, "HSE06-D3(BJ)": 0.22, "rev-vdW-DF2": 0.25, "RPBE": 0.34, "ωB97M-V": 0.25}, {"member": "2", "note": "[Zr with 1 OH] + H₂O → [Zr with 2 OH] + HF.", "r²SCAN+rVV10": 0.32, "HSE06-D3(BJ)": 0.28, "rev-vdW-DF2": 0.29, "RPBE": 0.4, "ωB97M-V": 0.27}, {"member": "3", "note": "[Zr with 2 OH] + H₂O → [Zr with 3 OH] + HF.", "r²SCAN+rVV10": 0.4, "HSE06-D3(BJ)": 0.38, "rev-vdW-DF2": 0.38, "RPBE": 0.51, "ωB97M-V": 0.37}, {"member": "4", "note": "No reliable value was found."}], "agreement": {"margin": 0.03, "all methods but RPBE": {"on_each_member's_sign": {"agree": 3, "disagree": 0}, "on_each_pair's_order": {"agree": 2, "disagree": 0, "too_close_to_tell": 1}}, "all methods": {"on_each_member's_sign": {"agree": 3, "disagree": 0}, "on_each_pair's_order": {"agree": 2, "disagree": 0, "too_close_to_tell": 1}}, "HSE06-D3(BJ) against r²SCAN+rVV10": {"on_each_member's_sign": {"agree": 3, "disagree": 0}, "on_each_pair's_order": {"agree": 3, "disagree": 0}, "mean_difference": -0.0367, "mean_absolute_difference_as_percent_of_the_mean_size": 11.1, "mean_absolute_difference_in_changes_between_members_as_percent_of_their_mean_size": 23.1}, "rev-vdW-DF2 against r²SCAN+rVV10": {"on_each_member's_sign": {"agree": 3, "disagree": 0}, "on_each_pair's_order": {"agree": 3, "disagree": 0}, "mean_difference": -0.0233, "mean_absolute_difference_as_percent_of_the_mean_size": 7.1, "mean_absolute_difference_in_changes_between_members_as_percent_of_their_mean_size": 7.7}, "ωB97M-V against r²SCAN+rVV10": {"on_each_member's_sign": {"agree": 3, "disagree": 0}, "on_each_pair's_order": {"agree": 2, "disagree": 0, "too_close_to_tell": 1}, "mean_difference": -0.0333, "mean_absolute_difference_as_percent_of_the_mean_size": 10.1, "mean_absolute_difference_in_changes_between_members_as_percent_of_their_mean_size": 23.1}, "RPBE against r²SCAN+rVV10": {"on_each_member's_sign": {"agree": 3, "disagree": 0}, "on_each_pair's_order": {"agree": 3, "disagree": 0}, "mean_difference": 0.0867, "mean_absolute_difference_as_percent_of_the_mean_size": 26.3, "mean_absolute_difference_in_changes_between_members_as_percent_of_their_mean_size": 30.8}}}, {"quantity": "the energy for the atom to leave with its ligands, in eV", "methods_and_checks": ["A model of a step in thermal atomic layer etching. Materials and reagents are varied systematically, so this pair needn't be a known or workable etch. Each value is the energy of its equation's right side less the left, so a large positive one is a very unfavourable step. What isn't in square brackets is a gas. Each gas is the one written molecule, though some would condense or form dimers, as those of Al and Ga do strongly. Plane-wave PAW DFT, with no zero-point terms. Learned potentials proposed the structures, r²SCAN+rVV10 converged them, and any other method is a single point on those. RPBE has no dispersion term, so can put a state that dispersion binds, as it does a large adsorbed molecule, far too high. This sort missed our check against the temperatures at which chlorosilanes and TiCl₄ begin to etch fluoride powders, which tests only an order. Over 17 cases, the energy of an atom's whole removal from one flat face in r²SCAN+rVV10 put 28 of 38 like pairs (74%) in the measured order, where the mark was 75% and chance gives 50%. Those cases rest on seven slabs, and no other ligand or sort of surface was tested. With two or more ligands on the atom, one search alone can miss a far lower form. "], "members": [{"member": "1", "note": "[Zr with 1 OH] → [vacancy] + ZrF₃(OH).", "r²SCAN+rVV10": 3.71, "HSE06-D3(BJ)": 3.36, "rev-vdW-DF2": 2.81, "RPBE": 0.87, "ωB97M-V": 3.71}, {"member": "2", "note": "[Zr with 2 OH] → [vacancy] + ZrF₂(OH)₂.", "r²SCAN+rVV10": 3.96, "HSE06-D3(BJ)": 3.61, "rev-vdW-DF2": 3.07, "RPBE": 1.08, "ωB97M-V": 3.97}, {"member": "3", "note": "[Zr with 3 OH] → [vacancy] + ZrF(OH)₃.", "r²SCAN+rVV10": 4.17, "HSE06-D3(BJ)": 3.81, "rev-vdW-DF2": 3.29, "RPBE": 1.21, "ωB97M-V": 4.18}, {"member": "4", "note": "[Zr with 4 OH] → [vacancy] + Zr(OH)₄. With 4 OH, 1 OH lies under the surface, and no way there was calculated. So that state's energy isn't that of binding on top.", "r²SCAN+rVV10": 4.37, "HSE06-D3(BJ)": 4.0, "rev-vdW-DF2": 3.5, "RPBE": 1.29, "ωB97M-V": 4.36}], "agreement": {"margin": 0.03, "all methods but RPBE": {"on_each_member's_sign": {"agree": 4, "disagree": 0}, "on_each_pair's_order": {"agree": 6, "disagree": 0}}, "all methods": {"on_each_member's_sign": {"agree": 4, "disagree": 0}, "on_each_pair's_order": {"agree": 6, "disagree": 0}}, "HSE06-D3(BJ) against r²SCAN+rVV10": {"on_each_member's_sign": {"agree": 4, "disagree": 0}, "on_each_pair's_order": {"agree": 6, "disagree": 0}, "mean_difference": -0.358, "mean_absolute_difference_as_percent_of_the_mean_size": 8.8, "mean_absolute_difference_in_changes_between_members_as_percent_of_their_mean_size": 3.2}, "rev-vdW-DF2 against r²SCAN+rVV10": {"on_each_member's_sign": {"agree": 4, "disagree": 0}, "on_each_pair's_order": {"agree": 6, "disagree": 0}, "mean_difference": -0.885, "mean_absolute_difference_as_percent_of_the_mean_size": 21.8, "mean_absolute_difference_in_changes_between_members_as_percent_of_their_mean_size": 4.6}, "ωB97M-V against r²SCAN+rVV10": {"on_each_member's_sign": {"agree": 4, "disagree": 0}, "on_each_pair's_order": {"agree": 6, "disagree": 0}, "mean_difference": 0.0025, "mean_absolute_difference_as_percent_of_the_mean_size": 0.2, "mean_absolute_difference_in_changes_between_members_as_percent_of_their_mean_size": 3.2}, "RPBE against r²SCAN+rVV10": {"on_each_member's_sign": {"agree": 4, "disagree": 0}, "on_each_pair's_order": {"agree": 6, "disagree": 0}, "mean_difference": -2.94, "mean_absolute_difference_as_percent_of_the_mean_size": 72.5, "mean_absolute_difference_in_changes_between_members_as_percent_of_their_mean_size": 36.5}}}, {"quantity": "the energy of the whole removal from this site, in eV", "methods_and_checks": ["A model of a step in thermal atomic layer etching. Materials and reagents are varied systematically, so this pair needn't be a known or workable etch. Each value is the energy of its equation's right side less the left, so a large positive one is a very unfavourable step. What isn't in square brackets is a gas. Each gas is the one written molecule, though some would condense or form dimers, as those of Al and Ga do strongly. Plane-wave PAW DFT, with no zero-point terms. Learned potentials proposed the structures, r²SCAN+rVV10 converged them, and any other method is a single point on those. RPBE has no dispersion term, so can put a state that dispersion binds, as it does a large adsorbed molecule, far too high. This sort missed our check against the temperatures at which chlorosilanes and TiCl₄ begin to etch fluoride powders, which tests only an order. Over 17 cases, the energy of an atom's whole removal from one flat face in r²SCAN+rVV10 put 28 of 38 like pairs (74%) in the measured order, where the mark was 75% and chance gives 50%. Those cases rest on seven slabs, and no other ligand or sort of surface was tested. With two or more ligands on the atom, one search alone can miss a far lower form. "], "members": [{"member": "1", "note": "[surface] + H₂O → [vacancy] + ZrF₃(OH) + HF.", "r²SCAN+rVV10": 3.98, "HSE06-D3(BJ)": 3.58, "rev-vdW-DF2": 3.07, "RPBE": 1.21, "ωB97M-V": 3.97}, {"member": "2", "note": "[surface] + 2 H₂O → [vacancy] + ZrF₂(OH)₂ + 2 HF.", "r²SCAN+rVV10": 4.55, "HSE06-D3(BJ)": 4.11, "rev-vdW-DF2": 3.62, "RPBE": 1.81, "ωB97M-V": 4.49}, {"member": "3", "note": "[surface] + 3 H₂O → [vacancy] + ZrF(OH)₃ + 3 HF.", "r²SCAN+rVV10": 5.16, "HSE06-D3(BJ)": 4.69, "rev-vdW-DF2": 4.21, "RPBE": 2.45, "ωB97M-V": 5.08}, {"member": "4", "note": "[surface] + 4 H₂O → [vacancy] + Zr(OH)₄ + 4 HF.", "r²SCAN+rVV10": 5.84, "HSE06-D3(BJ)": 5.33, "rev-vdW-DF2": 4.87, "RPBE": 3.15, "ωB97M-V": 5.72}], "agreement": {"margin": 0.03, "all methods but RPBE": {"on_each_member's_sign": {"agree": 4, "disagree": 0}, "on_each_pair's_order": {"agree": 6, "disagree": 0}}, "all methods": {"on_each_member's_sign": {"agree": 4, "disagree": 0}, "on_each_pair's_order": {"agree": 6, "disagree": 0}}, "HSE06-D3(BJ) against r²SCAN+rVV10": {"on_each_member's_sign": {"agree": 4, "disagree": 0}, "on_each_pair's_order": {"agree": 6, "disagree": 0}, "mean_difference": -0.455, "mean_absolute_difference_as_percent_of_the_mean_size": 9.3, "mean_absolute_difference_in_changes_between_members_as_percent_of_their_mean_size": 5.8}, "rev-vdW-DF2 against r²SCAN+rVV10": {"on_each_member's_sign": {"agree": 4, "disagree": 0}, "on_each_pair's_order": {"agree": 6, "disagree": 0}, "mean_difference": -0.94, "mean_absolute_difference_as_percent_of_the_mean_size": 19.3, "mean_absolute_difference_in_changes_between_members_as_percent_of_their_mean_size": 3.2}, "ωB97M-V against r²SCAN+rVV10": {"on_each_member's_sign": {"agree": 4, "disagree": 0}, "on_each_pair's_order": {"agree": 6, "disagree": 0}, "mean_difference": -0.0675, "mean_absolute_difference_as_percent_of_the_mean_size": 1.4, "mean_absolute_difference_in_changes_between_members_as_percent_of_their_mean_size": 5.7}, "RPBE against r²SCAN+rVV10": {"on_each_member's_sign": {"agree": 4, "disagree": 0}, "on_each_pair's_order": {"agree": 6, "disagree": 0}, "mean_difference": -2.73, "mean_absolute_difference_as_percent_of_the_mean_size": 55.9, "mean_absolute_difference_in_changes_between_members_as_percent_of_their_mean_size": 4.4}}}, {"quantity": "the energy of the whole removal from the bulk crystal, in eV", "methods_and_checks": ["A model of a step in thermal atomic layer etching. Materials and reagents are varied systematically, so this pair needn't be a known or workable etch. Each value is the energy of its equation's right side less the left, so a large positive one is a very unfavourable step. What isn't in square brackets is a gas. Each gas is the one written molecule, though some would condense or form dimers, as those of Al and Ga do strongly. Plane-wave PAW DFT, with no zero-point terms. Learned potentials proposed the structures, r²SCAN+rVV10 converged them, and any other method is a single point on those. RPBE has no dispersion term, so can put a state that dispersion binds, as it does a large adsorbed molecule, far too high. This sort missed our check against the temperatures at which chlorosilanes and TiCl₄ begin to etch fluoride powders, which tests only an order. Over 17 cases, the energy of an atom's whole removal from one flat face in r²SCAN+rVV10 put 28 of 38 like pairs (74%) in the measured order, where the mark was 75% and chance gives 50%. Those cases rest on seven slabs, and no other ligand or sort of surface was tested. With two or more ligands on the atom, one search alone can miss a far lower form. "], "members": [{"member": "1", "note": "[Zr's share of the crystal] + H₂O → ZrF₃(OH) + HF.", "r²SCAN+rVV10": 3.12, "HSE06-D3(BJ)": 2.76, "rev-vdW-DF2": 2.39, "RPBE": 0.94, "ωB97M-V": 3.1}, {"member": "2", "note": "[Zr's share of the crystal] + 2 H₂O → ZrF₂(OH)₂ + 2 HF.", "r²SCAN+rVV10": 3.69, "HSE06-D3(BJ)": 3.3, "rev-vdW-DF2": 2.94, "RPBE": 1.54, "ωB97M-V": 3.62}, {"member": "3", "note": "[Zr's share of the crystal] + 3 H₂O → ZrF(OH)₃ + 3 HF.", "r²SCAN+rVV10": 4.3, "HSE06-D3(BJ)": 3.88, "rev-vdW-DF2": 3.54, "RPBE": 2.18, "ωB97M-V": 4.21}, {"member": "4", "note": "[Zr's share of the crystal] + 4 H₂O → Zr(OH)₄ + 4 HF.", "r²SCAN+rVV10": 4.98, "HSE06-D3(BJ)": 4.52, "rev-vdW-DF2": 4.19, "RPBE": 2.87, "ωB97M-V": 4.85}], "agreement": {"margin": 0.03, "all methods but RPBE": {"on_each_member's_sign": {"agree": 4, "disagree": 0}, "on_each_pair's_order": {"agree": 6, "disagree": 0}}, "all methods": {"on_each_member's_sign": {"agree": 4, "disagree": 0}, "on_each_pair's_order": {"agree": 6, "disagree": 0}}, "HSE06-D3(BJ) against r²SCAN+rVV10": {"on_each_member's_sign": {"agree": 4, "disagree": 0}, "on_each_pair's_order": {"agree": 6, "disagree": 0}, "mean_difference": -0.408, "mean_absolute_difference_as_percent_of_the_mean_size": 10.1, "mean_absolute_difference_in_changes_between_members_as_percent_of_their_mean_size": 5.3}, "rev-vdW-DF2 against r²SCAN+rVV10": {"on_each_member's_sign": {"agree": 4, "disagree": 0}, "on_each_pair's_order": {"agree": 6, "disagree": 0}, "mean_difference": -0.757, "mean_absolute_difference_as_percent_of_the_mean_size": 18.8, "mean_absolute_difference_in_changes_between_members_as_percent_of_their_mean_size": 3.1}, "ωB97M-V against r²SCAN+rVV10": {"on_each_member's_sign": {"agree": 4, "disagree": 0}, "on_each_pair's_order": {"agree": 6, "disagree": 0}, "mean_difference": -0.0775, "mean_absolute_difference_as_percent_of_the_mean_size": 1.9, "mean_absolute_difference_in_changes_between_members_as_percent_of_their_mean_size": 5.7}, "RPBE against r²SCAN+rVV10": {"on_each_member's_sign": {"agree": 4, "disagree": 0}, "on_each_pair's_order": {"agree": 6, "disagree": 0}, "mean_difference": -2.14, "mean_absolute_difference_as_percent_of_the_mean_size": 53.2, "mean_absolute_difference_in_changes_between_members_as_percent_of_their_mean_size": 3.9}}}]}